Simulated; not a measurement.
{"material": "amorphous SiO₂/largely crystalline HfO₂ with an oxide layer of 75% Ba and 25% Mg", "family": "dipole layers between amorphous silica and largely crystalline hafnia", "design": {"dopant": "Ba", "codopant": "Mg", "share": 25}, "added_cations_1e14_per_cm2": {"Ba": 5.44, "Mg": 1.81}, "method": "Learned potentials made this structure. NEP89 quenched the two films, and PET-MAD relaxed them, and then, with every mass set to 25 u, melted the middle of the stack at 5000 K, held it at 3200 K for 4.5 ps, cooled it to 1400 K in 9 ps and then to 100 K, and relaxed it. r²SCAN at 500 eV (PAW, Γ point, dipole correction) then relaxed it for up to 12 steps, towards 0.12 eV/Å. Atoms tagged 0 stayed where the potentials put them, and those tagged 2 moved as one body. The undoped stacks' and crystalline oxides' values were calculated beforehand in the DFT code, with the same PAW files. A threshold shift is the vacuum step of a blank, which is the same stack with a layer of HfO₂, less this stack's.", "check_against_measurements": "This method missed its check: for six elements, differences between mean shifts were 0.32 V off, where 0.25 was allowed and predicting no change gives 0.44. That supports a large change's direction, and not its size. The other quantities are unchecked. No measured shift was compared for Ba.", "limits": "There is no silicon channel, gate metal or fixed charge, and the layer was put at the interface by hand. The potentials have no explicit long-range electrostatics. PET-MAD's energies favour large dipoles more than r²SCAN's do, so it probably exaggerates differences between layers. The slab's free faces can set its gap. The melt's height is fixed by an assumed volume for each oxide, which the added thickness mostly repeats.", "note": "This is one small glass. Its step scatters from glass to glass by 0.6 to 1.2 V, depending on the layer, so only the mean of many is a prediction. A state's shares are as the DFT code divides it among the atoms, and another division would give other shares.", "zero_of_the_shifts": "The blank only adds HfO₂ to HfO₂, which should shift nothing, yet its vacuum step lies 0.26 ± 0.05 V from that of the stack with no layer, for an unknown cause. So the zero of these shifts is unsure by about that much, and those from the blank were mostly more negative than the measured ones.", "threshold_shift_of_all_cells_V": {"mean": -1.314, "standard_error": 0.082, "cells": 126, "mean_from_the_stack_with_no_layer": -1.048}, "r2SCAN": {"vacuum_step_hafnia_less_silica_eV": -0.172, "slab_gap_eV": 4.076, "highest_filled_state_shares": {"O": 0.95, "Si": 0.0, "Hf": 0.04, "Ba": 0.0, "Mg": 0.0}, "lowest_empty_state_shares": {"O": 0.59, "Si": 0.07, "Hf": 0.09, "Ba": 0.13, "Mg": 0.11}, "threshold_shift_V": -1.216, "largest_force_left_eV_per_angstrom": 0.09, "dopants": {"Ba": {"effective_coordination_number": 5.51, "oxygen_bond_angstrom": 2.677, "share_of_its_oxygens_on_Si": 0.5, "share_of_its_oxygens_on_Hf": 0.7}, "Mg": {"effective_coordination_number": 3.93, "oxygen_bond_angstrom": 1.986, "share_of_its_oxygens_on_Si": 0.83, "share_of_its_oxygens_on_Hf": 0.33}}, "Si_O_Si_bridges": 39, "oxygens_on_one_Si": 19, "O_O_bonds": 0}, "structure_from_the_learned_potentials": {"cell_angstrom": [10.5, 10.5, 29.0], "elements": "O O O Si O O Si Si O O O O O O Si O O Si Si O O O Si O O Si Si Si Si O O O Si Si O O O O O O O O O Si O Si O O O O O O Si Si Si O Si O Si O Si O O Si O Si Si O O O O O O O Hf O O O Hf O O O Hf O O O O Hf Hf Hf O Hf Hf Hf O Hf Hf O Hf O Hf Hf O O O Hf Hf O O O O O Hf O O O Hf O O O Hf Hf O Hf O Hf Hf O O O O O O O O O Hf O O O O O O O O O O O O O Ba Ba Ba O Ba O Ba Mg Ba Mg", "tags": "0010101110110011100001100000111101010111100011001100110001111111000011002121222112111212221121211121112122122111121222122221211111122211222212121111111111111111", "positions_angstrom": [[1.993, 1.491, 8.722], [4.124, 2.274, 7.326], [2.688, 4.877, 11.248], [9.264, 4.665, 5.801], [8.854, 8.741, 9.796], [5.684, 2.677, 5.294], [4.889, 9.146, 9.116], [4.147, 4.436, 10.736], [8.045, 0.6, 10.193], [8.797, 4.752, 7.356], [7.356, 9.154, 11.927], [0.774, 5.816, 9.67], [2.145, 7.383, 7.786], [10.11, 0.345, 8.478], [6.197, 6.344, 9.542], [9.356, 7.549, 12.224], [3.718, 3.367, 9.556], [0.971, 0.713, 7.715], [4.201, 2.12, 5.72], [4.209, 0.537, 5.358], [8.827, 8.846, 5.811], [3.489, 9.623, 17.686], [8.74, 10.193, 9.053], [0.707, 1.694, 6.432], [6.186, 9.282, 5.79], [2.077, 8.446, 6.553], [9.853, 7.606, 6.121], [4.667, 9.713, 6.178], [2.428, 9.194, 16.508], [1.445, 3.762, 14.171], [8.557, 4.616, 11.91], [6.759, 5.029, 8.768], [0.854, 7.152, 8.75], [9.213, 3.364, 11.169], [7.365, 2.613, 7.425], [4.824, 5.846, 10.273], [4.688, 10.034, 7.767], [5.674, 7.725, 8.789], [0.715, 5.639, 12.505], [0.958, 8.366, 9.832], [3.503, 8.927, 9.932], [10.065, 7.369, 7.747], [2.804, 2.816, 5.147], [7.881, 3.848, 8.342], [1.693, 0.012, 11.315], [9.072, 3.226, 16.601], [1.689, 9.894, 7.158], [1.978, 3.761, 7.424], [0.367, 3.563, 10.944], [7.216, 6.875, 10.701], [3.549, 8.567, 5.878], [7.71, 10.076, 7.814], [1.527, 5.388, 14.14], [1.112, 4.99, 11.04], [2.926, 2.761, 8.293], [8.186, 3.61, 5.128], [1.425, 3.113, 6.038], [5.679, 10.071, 10.181], [8.28, 8.049, 11.15], [9.738, 2.018, 15.712], [6.887, 0.048, 11.193], [9.048, 2.109, 12.144], [7.465, 3.426, 16.486], [2.085, 9.057, 10.794], [9.304, 6.249, 5.385], [7.235, 2.443, 5.803], [7.643, 9.903, 6.204], [7.726, 0.898, 5.512], [8.607, 3.269, 9.637], [5.001, 3.735, 11.849], [0.268, 4.088, 5.468], [0.856, 7.983, 5.569], [8.287, 4.832, 23.819], [1.328, 8.07, 17.111], [1.743, 3.079, 23.443], [9.437, 10.218, 18.056], [8.285, 1.333, 23.815], [0.271, 10.081, 22.058], [9.658, 8.33, 22.344], [3.97, 1.234, 20.133], [7.09, 1.614, 19.597], [0.269, 3.082, 22.056], [5.746, 8.183, 18.468], [9.42, 8.534, 20.27], [2.087, 5.233, 16.015], [2.994, 10.087, 21.86], [4.348, 8.355, 20.072], [1.744, 10.08, 23.446], [1.744, 6.579, 23.439], [6.994, 6.58, 23.447], [5.534, 6.786, 15.187], [0.493, 6.108, 16.997], [4.41, 8.332, 22.342], [3.072, 10.042, 19.684], [3.038, 8.332, 23.812], [8.002, 10.288, 19.636], [8.203, 6.366, 19.578], [7.018, 7.99, 19.929], [6.99, 3.08, 23.444], [1.404, 10.366, 15.977], [8.472, 3.046, 19.809], [0.192, 8.754, 18.826], [0.595, 1.331, 23.872], [4.7, 4.397, 16.107], [3.038, 4.83, 23.81], [9.657, 1.33, 22.344], [0.396, 1.077, 17.248], [5.846, 8.334, 23.872], [5.52, 3.079, 22.054], [6.561, 9.912, 18.24], [1.58, 5.657, 18.641], [1.317, 0.207, 18.881], [6.709, 5.408, 16.13], [2.996, 6.582, 21.856], [4.118, 6.848, 17.869], [5.522, 6.582, 22.057], [4.405, 1.33, 22.344], [0.597, 4.833, 23.869], [6.99, 6.691, 17.675], [8.245, 10.081, 21.861], [6.993, 10.08, 23.444], [9.656, 4.831, 22.344], [8.288, 8.33, 23.817], [2.954, 3.255, 15.557], [0.597, 8.328, 23.87], [3.052, 6.584, 19.647], [3.759, 6.477, 15.893], [7.78, 5.469, 14.565], [3.034, 5.975, 13.913], [3.212, 8.377, 15.365], [7.22, 4.596, 19.317], [8.244, 6.58, 21.861], [0.272, 6.58, 22.05], [5.845, 4.83, 23.869], [9.526, 1.311, 20.304], [9.615, 2.686, 18.082], [4.409, 4.83, 22.34], [5.844, 1.33, 23.87], [2.991, 3.076, 21.857], [3.036, 1.332, 23.82], [3.988, 4.907, 20.174], [8.242, 3.084, 21.86], [9.596, 4.811, 20.249], [5.524, 10.082, 22.051], [9.65, 7.015, 18.222], [0.39, 6.507, 14.669], [6.244, 0.976, 12.277], [9.751, 4.678, 16.485], [2.307, 8.135, 12.112], [3.454, 1.92, 14.317], [1.633, 3.248, 19.729], [6.943, 3.073, 13.476], [0.562, 1.397, 13.369], [1.803, 8.295, 19.9], [4.751, 7.472, 12.709], [1.991, 2.41, 17.091], [5.194, 3.003, 18.7], [0.677, 7.596, 12.907], [3.833, 1.398, 11.82], [9.129, 5.839, 13.264]]}, "structure_after_r2SCAN": {"cell_angstrom": [10.5, 10.5, 29.0], "elements": "O O O Si O O Si Si O O O O O O Si O O Si Si O O O Si O O Si Si Si Si O O O Si Si O O O O O O O O O Si O Si O O O O O O Si Si Si O Si O Si O Si O O Si O Si Si O O O O O O O Hf O O O Hf O O O Hf O O O O Hf Hf Hf O Hf Hf Hf O Hf Hf O Hf O Hf Hf O O O Hf Hf O O O O O Hf O O O Hf O O O Hf Hf O Hf O Hf Hf O O O O O O O O O Hf O O O O O O O O O O O O O Ba Ba Ba O Ba O Ba Mg Ba Mg", "tags": "0010101110110011100001100000111101010111100011001100110001111111000011002121222112111212221121211121112122122111121222122221211111122211222212121111111111111111", "positions_angstrom": [[1.993, 1.491, 8.722], [4.124, 2.274, 7.326], [2.662, 4.958, 11.179], [9.264, 4.665, 5.801], [8.849, 8.753, 9.782], [5.684, 2.677, 5.294], [4.866, 9.136, 9.11], [4.115, 4.445, 10.719], [7.986, 0.596, 10.176], [8.797, 4.752, 7.356], [7.239, 9.126, 11.841], [0.729, 5.8, 9.617], [2.145, 7.383, 7.786], [10.11, 0.345, 8.478], [6.202, 6.334, 9.503], [9.28, 7.614, 12.227], [3.709, 3.349, 9.567], [0.971, 0.713, 7.715], [4.201, 2.12, 5.72], [4.209, 0.537, 5.358], [8.827, 8.846, 5.811], [2.9, 9.62, 17.536], [8.73, 10.208, 9.054], [0.707, 1.694, 6.432], [6.186, 9.282, 5.79], [2.077, 8.446, 6.553], [9.853, 7.606, 6.121], [4.667, 9.713, 6.178], [1.844, 9.185, 16.37], [1.119, 3.688, 14.054], [8.572, 4.577, 11.954], [6.74, 5.022, 8.714], [0.854, 7.152, 8.75], [9.231, 3.354, 11.165], [7.365, 2.613, 7.425], [4.829, 5.823, 10.216], [4.688, 10.034, 7.767], [5.693, 7.738, 8.788], [0.602, 5.652, 12.402], [0.938, 8.364, 9.821], [3.488, 8.837, 9.902], [10.065, 7.369, 7.747], [2.804, 2.816, 5.147], [7.881, 3.848, 8.342], [1.718, 0.021, 11.233], [8.566, 3.249, 16.45], [1.689, 9.894, 7.158], [1.978, 3.761, 7.424], [0.371, 3.547, 10.885], [7.253, 6.819, 10.65], [3.549, 8.567, 5.878], [7.71, 10.076, 7.814], [1.182, 5.316, 14.072], [1.074, 4.993, 10.992], [2.926, 2.761, 8.293], [8.186, 3.61, 5.128], [1.425, 3.113, 6.038], [5.586, 10.134, 10.147], [8.233, 8.058, 11.108], [9.233, 2.058, 15.545], [6.804, 0.05, 11.153], [9.042, 2.062, 12.076], [6.967, 3.442, 16.269], [2.082, 9.048, 10.764], [9.304, 6.249, 5.385], [7.235, 2.443, 5.803], [7.643, 9.903, 6.204], [7.726, 0.898, 5.512], [8.587, 3.288, 9.646], [4.923, 3.789, 11.894], [0.268, 4.088, 5.468], [0.856, 7.983, 5.569], [7.651, 4.845, 23.672], [0.72, 8.091, 16.968], [1.107, 3.092, 23.296], [8.86, 10.241, 17.895], [7.649, 1.346, 23.668], [-0.364, 10.094, 21.911], [9.022, 8.343, 22.198], [3.357, 1.246, 19.988], [6.497, 1.642, 19.426], [-0.366, 3.095, 21.909], [5.188, 8.181, 18.341], [8.789, 8.547, 20.103], [1.609, 5.203, 15.908], [2.358, 10.1, 21.713], [3.746, 8.378, 19.934], [1.108, 10.094, 23.299], [1.108, 6.592, 23.292], [6.358, 6.593, 23.3], [5.063, 6.898, 15.185], [-0.022, 6.117, 16.86], [3.774, 8.345, 22.195], [2.477, 10.048, 19.544], [2.402, 8.345, 23.665], [7.417, 10.322, 19.487], [7.628, 6.378, 19.427], [6.389, 7.95, 19.817], [6.354, 3.093, 23.297], [0.83, 10.366, 15.826], [7.88, 3.066, 19.661], [-0.408, 8.765, 18.688], [-0.041, 1.344, 23.725], [4.248, 4.45, 16.016], [2.402, 4.843, 23.663], [9.022, 1.344, 22.197], [-0.174, 1.077, 17.111], [5.211, 8.347, 23.725], [4.884, 3.092, 21.907], [5.998, 9.906, 18.104], [1.029, 5.638, 18.493], [0.73, 0.214, 18.734], [6.246, 5.449, 15.986], [2.36, 6.595, 21.709], [3.558, 6.851, 17.783], [4.886, 6.595, 21.91], [3.769, 1.343, 22.197], [-0.039, 4.846, 23.722], [6.487, 6.713, 17.546], [7.61, 10.094, 21.714], [6.357, 10.094, 23.297], [9.02, 4.844, 22.198], [7.652, 8.344, 23.67], [2.541, 3.221, 15.508], [-0.039, 8.341, 23.723], [2.462, 6.598, 19.526], [3.279, 6.49, 15.812], [7.257, 5.614, 14.358], [2.684, 5.94, 13.865], [2.587, 8.339, 15.223], [6.636, 4.601, 19.129], [7.608, 6.594, 21.714], [-0.364, 6.593, 21.903], [5.21, 4.843, 23.722], [8.919, 1.321, 20.143], [9.068, 2.716, 17.933], [3.773, 4.843, 22.193], [5.208, 1.343, 23.723], [2.355, 3.089, 21.71], [2.4, 1.345, 23.673], [3.38, 4.915, 20.043], [7.606, 3.097, 21.713], [8.992, 4.824, 20.098], [4.888, 10.095, 21.904], [9.116, 6.99, 18.091], [-0.013, 6.423, 14.541], [6.186, 0.972, 12.258], [9.201, 4.717, 16.297], [2.257, 8.146, 12.093], [3.058, 1.833, 14.335], [1.026, 3.242, 19.592], [6.98, 3.025, 13.437], [0.434, 1.18, 13.352], [1.196, 8.302, 19.749], [4.624, 7.252, 12.676], [1.468, 2.398, 16.974], [4.596, 3.046, 18.604], [0.624, 7.581, 12.892], [3.758, 1.431, 11.894], [8.847, 5.94, 13.282]]}, "run_times": ["melt and quench of 2 cells with the learned potential PET-MAD, 64 runs (160 atoms): 1,938 to 5,224 s each on 4 vCPUs (AMD EPYC, Intel Xeon).", "r²SCAN relaxation, 127 runs (160 atoms): 118 to 1,087 s each on 16 vCPUs (AMD EPYC, Intel Xeon).", "HSE06 single point, 4 runs (160 atoms): 480 to 941 s each on 16 vCPUs (AMD EPYC, Intel Xeon)."]}